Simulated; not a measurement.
{"material": "Pd on Ga₂AsP(001)", "family": "semiconductors under one contact", "design": {"semiconductor": "Ga2AsP", "face": "(001)", "contact": "Pd"}, "name": "Pd on Ga₂AsP(001)", "semiconductor": "Ga2AsP", "semiconductor_face": "(001)", "contact": "Pd", "contact_structure": "fcc", "contact_space_group": "Fm-3m", "spin": "none, so any magnetic order is left out", "terminating_element": null, "segregated_element": null, "method": "Periodic cells of alternating semiconductor and contact, each with two interfaces and its own orientation of the contact, which takes the strain. The learned potential PET-MAD chose each cell's endings and arrangement. Our DFT code then relaxed all but the semiconductor's middle in r²SCAN (PAW, 480 eV). A barrier joins r²SCAN's Fermi level to the bulk's HSE06 band edges through the electrostatic potential in that middle, with spin–orbit coupling in the valence edge. It and the interface energy are means of the cell's two interfaces. The interface energy is against the bulk semiconductor and the strained contact, whose strain energy is the learned potential's, at the chemical potentials given, which are in the middle of any range that is left free, and against the pure element for any added atoms. That with no reservoir has each cell at the potentials that favour it least, of those that the two crystals allow with the difference between the two mixed elements held as given. A relaxation has settled once its forces are under 0.12 eV/Å and the next step promises under 0.03 eV, or once they are under 0.35 eV/Å and two steps have gained under 0.03 eV.", "check_against_measurements": {"summary": "The calculated electron barriers were compared with 84 published values, for cleanly laid metals and a few silicides on 16 semiconductors, and their difference between two semiconductors under one contact was 0.42 eV off (root mean square), or 0.38 eV without two partly finished cases. Diamond, SiC, GaN and ZnO were then set aside, as their barriers had been 0.6 to 1.2 eV off in separate checks of changing the contact, and on the other eleven it was 0.30 eV off, against 0.58 eV for predicting none, with barriers that were 0.16 eV too low on average, and nearly 0.4 eV on ZnS, ZnTe and CdTe. The difference between two contacts on one III–V crystal was worse than predicting none, and so was that between two nitrides or other such compounds on Si or Ge. On Ge, counting a later comparison, six of the seven contacts that were calculated under 0.35 eV measure 0.49 to 0.60. The ordered alloys, InAs, GaSb, AlSb, AlP, BP, BAs, BeTe, CdSe, the polar faces of CdS, compound contacts on any of these but Si and Ge, hole barriers, interface energies and the effect of changing the face are unchecked.", "properties": {"electron barrier": {"bar": "missed, with an error in a change of 0.42 eV, against a bar of 0.40 and 1.50 for predicting no change, once two partly finished cases are counted", "least_change_taken_as_resolved": "0.45 eV"}}, "failed": {"a barrier's change between two contacts on one III–V crystal": "an error in a change of 0.22 eV, against a bar of 0.40 and 0.17 for predicting no change", "a barrier's change between two nitrides or other such compounds on Si or Ge": "an error in a change of 0.36 eV, against a bar of 0.40 and 0.26 for predicting no change"}}, "notes": ["arsenic's chemical potential is against its layers as r²SCAN relaxed them, which lie much further apart than in grey arsenic", "every interface is clean and at 0 K; the search lets the outer 3 to 4 Å of each crystal mix, which for a reactive metal can take up most or all of the contact, as that may be only 11 Å thick", "the search is short and can miss the lowest arrangement, and the barriers have no image lowering or band bending", "the k-mesh is shifted to leave out the zone's centre, so states at a band's very edge aren't sampled; a negative barrier means that the Fermi level lies in the band, and its size is rough", "VASP supplied the band edges' small steps from the k-mesh to the true extrema, and the spin–orbit shift", "the two mixed elements' chemical potentials differ as the energies of formation of GaAs and GaP do, or as nearly as the contact allows", "Ga₂AsP is an ordered crystal, which stands for the alloy with equal parts"], "caution": "Some of these results are doubtful; see the notes after them.", "electron_barrier_eV": 1.22, "hole_barrier_eV": 0.58, "hse06_band_gap_eV": 1.81, "interface_energy_J_per_m2": -1.31, "interface_energy_with_no_reservoir_J_per_m2": -1.2, "values_are": "means over the cells", "cells_without_a_result": 0, "barrier_standard_error_eV": 0.09, "barrier_standard_error_is": "from these cells' scatter", "chemical_potentials_against_the_elements_eV": {"Ga": -0.44, "As": -0.44, "P": -0.59, "Pd": 0.0}, "cells": [{"contact_face": "(111)", "contact_strains_percent": [0.6, -3.2], "area_angstrom2": 77.2, "formula": "As20Ga46P24Pd72", "electron_barrier_eV": 1.37, "hole_barrier_eV": 0.44, "interface_energy_J_per_m2": -1.42, "depth_of_the_deepest_atom_whose_bonding_differs_from_the_bulks_angstrom": 4.1, "k_mesh": [6, 2, 1], "largest_force_eV_per_angstrom": 0.05, "relaxation_settled": true, "thickest_mixed_layer_angstrom": 6.7, "contact_atoms": 72, "contact_atoms_over_3.6_angstrom_from_the_semiconductors": 12, "structure_from_the_learned_potential": {"lattice_angstrom": [[3.93, 3.931, 0.0], [-11.791, 7.861, 0.0], [5.372, -2.504, 37.792]], "species": ["P", "Ga", "Pd", "Pd", "Pd", "Pd", "Pd", "Pd", "Pd", "Pd", "Pd", "Pd", "P", "P", "Ga", "Pd", "Pd", "Ga", "Pd", "Pd", "Pd", "Pd", "Pd", "Pd", "P", "Ga", "Pd", "Ga", "Ga", "Pd", "Pd", "Pd", "Pd", "Pd", "Pd", "As", "As", "As", "As", "As", "Ga", "Ga", "Ga", "Ga", "Ga", "P", "P", "P", "P", "P", "Ga", "Ga", "Ga", "Ga", "Ga", "As", "As", "As", "As", "As", "Ga", "Ga", "Ga", "Ga", "Ga", "P", "P", "P", "P", "P", "Ga", "Ga", "Ga", "Ga", "Ga", "As", "As", "As", "As", "As", "Ga", "Ga", "Ga", "Ga", "Ga", "P", "P", "P", "P", "P", "Ga", "Ga", "Ga", "Ga", "Ga", "As", "As", "As", "As", "As", "Ga", "Ga", "Ga", "Ga", "Ga", "P", "P", "P", "P", "P", "Pd", "Pd", "Pd", "Pd", "Pd", "Pd", "Pd", "Pd", "Pd", "Pd", "Pd", "Pd", "Ga", "Ga", "Ga", "Pd", "Ga", "Ga", "Pd", "Pd", "Pd", "Pd", "Pd", "Pd", "Pd", "Pd", "Pd", "Pd", "Pd", "Pd", "Pd", "Pd", "Pd", "Pd", "Pd", "Pd", "Pd", "Pd", "Pd", "Pd", "Pd", "Pd", "Pd", "Pd", "Pd", "Pd", "Pd", "Pd", "Pd", "Pd", "Pd", "Pd"], "cartesian_positions_angstrom": [[-7.725, 8.749, -17.64], [-2.369, 3.09, -16.271], [-5.196, 6.053, -16.416], [-9.857, 8.514, -16.531], [-3.394, 8.192, -16.308], [0.087, 4.819, -15.725], [-5.841, 9.463, -16.507], [-0.355, 1.888, -15.783], [-2.617, 5.53, -16.019], [-4.69, 3.506, -15.904], [-7.562, 7.148, -16.032], [-8.259, 10.815, -16.312], [1.313, 3.182, -16.742], [-7.27, 11.976, -14.524], [-5.402, 7.713, -14.713], [-1.665, 3.751, -13.924], [-7.091, 9.753, -13.897], [-3.69, 2.073, -13.538], [-3.802, 9.409, -13.857], [-4.256, 5.327, -13.797], [2.223, 4.148, -13.802], [-2.107, 6.984, -13.571], [-9.091, 7.906, -13.717], [0.44, 2.02, -13.117], [-6.01, 5.122, -12.389], [-9.065, 10.052, -12.274], [-6.253, 7.437, -12.454], [-5.487, 9.816, -11.987], [-2.357, 5.072, -11.939], [-2.1, 2.214, -11.637], [-3.707, 7.872, -11.301], [-0.069, 4.12, -11.41], [-4.418, 3.848, -11.266], [4.352, 3.876, -11.349], [-8.51, 7.948, -10.973], [0.012, 2.012, -9.979], [-7.797, 9.944, -9.703], [-7.882, 5.886, -9.705], [-3.939, 5.884, -9.801], [0.018, 5.87, -9.728], [1.951, 2.021, -8.372], [-1.999, 5.855, -8.301], [-1.89, 1.95, -8.347], [-5.878, 5.873, -8.296], [-5.866, 9.819, -8.22], [-9.829, 7.909, -6.967], [-5.897, 3.903, -6.961], [-5.9, 7.834, -6.934], [1.959, 3.941, -6.963], [-1.951, 3.9, -6.962], [-7.861, 7.862, -5.61], [-3.93, 3.931, -5.61], [-3.93, 7.862, -5.61], [0.0, 0.0, -5.61], [0.0, 3.931, -5.61], [-7.861, 9.827, -4.171], [-3.93, 5.896, -4.171], [-7.861, 5.896, -4.171], [0.0, 1.965, -4.171], [0.0, 5.896, -4.171], [-9.826, 9.827, -2.731], [-5.896, 5.896, -2.731], [-5.896, 9.827, -2.731], [-1.965, 1.965, -2.731], [-1.965, 5.896, -2.731], [-9.826, 7.862, -1.39], [-5.896, 3.931, -1.39], [-5.896, 7.862, -1.39], [1.965, 3.931, -1.39], [-1.965, 3.931, -1.39], [-7.861, 7.862, -0.048], [-3.93, 3.931, -0.048], [-3.93, 7.862, -0.048], [0.0, 0.0, -0.048], [0.0, 3.931, -0.048], [-7.861, 9.827, 1.39], [-3.93, 5.896, 1.39], [-7.861, 5.896, 1.39], [0.0, 1.965, 1.39], [0.0, 5.896, 1.39], [-9.826, 9.827, 2.83], [-5.896, 5.896, 2.83], [-5.896, 9.827, 2.83], [-1.965, 1.965, 2.83], [-1.965, 5.896, 2.83], [-9.826, 7.862, 4.172], [-5.896, 3.931, 4.172], [-5.896, 7.862, 4.172], [1.965, 3.931, 4.172], [-1.965, 3.931, 4.172], [-7.861, 7.862, 5.513], [-3.93, 3.931, 5.513], [-3.93, 7.862, 5.513], [0.0, 0.0, 5.513], [0.0, 3.931, 5.513], [-7.824, 9.802, 6.924], [-3.93, 5.896, 6.983], [-7.835, 5.911, 6.982], [0.003, 1.983, 6.922], [-0.032, 5.882, 6.978], [-1.988, 5.9, 8.478], [-1.969, 1.962, 8.382], [-9.795, 9.804, 8.35], [-5.875, 5.956, 8.47], [-5.878, 9.818, 8.421], [-5.914, 3.976, 9.84], [-2.17, 3.841, 9.841], [2.283, 3.896, 9.745], [-9.947, 7.874, 9.838], [-5.736, 7.927, 9.88], [0.146, 1.584, 10.322], [-7.748, 10.268, 10.452], [0.111, 4.363, 10.317], [-3.824, 8.11, 11.181], [-2.183, 5.84, 11.314], [-4.084, 3.814, 11.195], [-7.893, 7.553, 10.679], [-5.668, 6.028, 11.536], [2.381, 4.138, 12.107], [-10.125, 7.823, 12.336], [-6.176, 8.67, 12.426], [-1.598, 3.119, 12.066], [0.675, 2.311, 12.704], [0.213, 5.538, 12.46], [-8.276, 9.822, 12.922], [-2.022, 7.808, 13.309], [-8.086, 6.234, 12.755], [-3.918, 5.866, 13.481], [-4.417, 8.295, 14.436], [-9.13, 7.015, 14.899], [-7.148, 8.976, 14.998], [1.132, 4.465, 14.534], [-7.938, 11.682, 14.616], [-9.894, 9.659, 14.774], [-3.453, 3.333, 14.174], [-1.54, 5.202, 14.148], [-0.86, 2.514, 14.609], [-6.302, 6.39, 14.378], [-0.233, 5.941, 16.54], [2.38, 5.249, 16.887], [-2.197, 3.988, 16.57], [0.428, 3.294, 16.914], [-8.699, 10.505, 17.072], [-6.061, 9.863, 17.335], [-3.459, 9.261, 16.758], [-10.711, 8.509, 17.073], [-8.069, 7.868, 17.325], [-5.451, 7.28, 16.784], [-2.875, 6.663, 15.992], [-4.843, 4.705, 15.994], [-0.944, 4.744, 19.046], [1.691, 4.078, 19.222], [-2.9, 2.779, 18.975], [-0.328, 2.062, 19.218], [-9.54, 9.344, 19.391], [-6.895, 8.648, 19.616], [-4.209, 7.966, 19.051], [-7.488, 11.268, 19.506], [-8.766, 6.634, 19.752], [-6.22, 6.051, 19.107], [-3.617, 5.398, 18.434], [-1.605, 7.451, 18.384]]}, "structure_relaxed_in_r2scan": {"lattice_angstrom": [[3.93, 3.931, 0.0], [-11.791, 7.861, 0.0], [5.348, -2.492, 37.809]], "species": ["P", "Ga", "Pd", "Pd", "Pd", "Pd", "Pd", "Pd", "Pd", "Pd", "Pd", "Pd", "P", "P", "Ga", "Pd", "Pd", "Ga", "Pd", "Pd", "Pd", "Pd", "Pd", "Pd", "P", "Ga", "Pd", "Ga", "Ga", "Pd", "Pd", "Pd", "Pd", "Pd", "Pd", "As", "As", "As", "As", "As", "Ga", "Ga", "Ga", "Ga", "Ga", "P", "P", "P", "P", "P", "Ga", "Ga", "Ga", "Ga", "Ga", "As", "As", "As", "As", "As", "Ga", "Ga", "Ga", "Ga", "Ga", "P", "P", "P", "P", "P", "Ga", "Ga", "Ga", "Ga", "Ga", "As", "As", "As", "As", "As", "Ga", "Ga", "Ga", "Ga", "Ga", "P", "P", "P", "P", "P", "Ga", "Ga", "Ga", "Ga", "Ga", "As", "As", "As", "As", "As", "Ga", "Ga", "Ga", "Ga", "Ga", "P", "P", "P", "P", "P", "Pd", "Pd", "Pd", "Pd", "Pd", "Pd", "Pd", "Pd", "Pd", "Pd", "Pd", "Pd", "Ga", "Ga", "Ga", "Pd", "Ga", "Ga", "Pd", "Pd", "Pd", "Pd", "Pd", "Pd", "Pd", "Pd", "Pd", "Pd", "Pd", "Pd", "Pd", "Pd", "Pd", "Pd", "Pd", "Pd", "Pd", "Pd", "Pd", "Pd", "Pd", "Pd", "Pd", "Pd", "Pd", "Pd", "Pd", "Pd", "Pd", "Pd", "Pd", "Pd"], "cartesian_positions_angstrom": [[-7.679, 8.745, -17.615], [-2.338, 3.105, -16.269], [-5.169, 6.06, -16.407], [-9.82, 8.542, -16.513], [-3.367, 8.201, -16.316], [0.136, 4.834, -15.722], [-5.809, 9.482, -16.496], [-0.315, 1.913, -15.765], [-2.589, 5.535, -16.014], [-4.666, 3.516, -15.927], [-7.529, 7.152, -16.01], [-8.21, 10.838, -16.314], [1.358, 3.21, -16.747], [-7.23, 11.991, -14.513], [-5.386, 7.709, -14.695], [-1.628, 3.81, -13.918], [-7.052, 9.765, -13.897], [-3.661, 2.073, -13.533], [-3.809, 9.405, -13.868], [-4.287, 5.345, -13.797], [2.286, 4.123, -13.771], [-2.083, 6.973, -13.59], [-9.047, 7.913, -13.714], [0.44, 2.027, -13.088], [-6.037, 5.099, -12.398], [-9.049, 10.015, -12.232], [-6.248, 7.423, -12.431], [-5.472, 9.804, -11.962], [-2.321, 5.093, -11.912], [-2.078, 2.245, -11.653], [-3.666, 7.792, -11.279], [-0.025, 4.127, -11.377], [-4.392, 3.836, -11.293], [4.338, 3.89, -11.346], [-8.494, 7.923, -10.928], [-0.02, 2.006, -9.959], [-7.835, 9.955, -9.684], [-7.887, 5.836, -9.714], [-3.946, 5.838, -9.759], [0.008, 5.901, -9.714], [1.932, 2.022, -8.354], [-2.001, 5.86, -8.282], [-1.909, 1.956, -8.33], [-5.896, 5.875, -8.294], [-5.885, 9.808, -8.24], [-9.829, 7.897, -6.974], [-5.902, 3.91, -6.956], [-5.905, 7.833, -6.934], [1.95, 3.945, -6.953], [-1.948, 3.906, -6.95], [-7.861, 7.862, -5.61], [-3.93, 3.931, -5.61], [-3.93, 7.862, -5.61], [0.0, 0.0, -5.61], [0.0, 3.931, -5.61], [-7.861, 9.827, -4.171], [-3.93, 5.896, -4.171], [-7.861, 5.896, -4.171], [0.0, 1.965, -4.171], [0.0, 5.896, -4.171], [-9.826, 9.827, -2.731], [-5.896, 5.896, -2.731], [-5.896, 9.827, -2.731], [-1.965, 1.965, -2.731], [-1.965, 5.896, -2.731], [-9.826, 7.862, -1.39], [-5.896, 3.931, -1.39], [-5.896, 7.862, -1.39], [1.965, 3.931, -1.39], [-1.965, 3.931, -1.39], [-7.861, 7.862, -0.048], [-3.93, 3.931, -0.048], [-3.93, 7.862, -0.048], [0.0, 0.0, -0.048], [0.0, 3.931, -0.048], [-7.861, 9.827, 1.39], [-3.93, 5.896, 1.39], [-7.861, 5.896, 1.39], [0.0, 1.965, 1.39], [0.0, 5.896, 1.39], [-9.826, 9.827, 2.83], [-5.896, 5.896, 2.83], [-5.896, 9.827, 2.83], [-1.965, 1.965, 2.83], [-1.965, 5.896, 2.83], [-9.826, 7.862, 4.172], [-5.896, 3.931, 4.172], [-5.896, 7.862, 4.172], [1.965, 3.931, 4.172], [-1.965, 3.931, 4.172], [-7.861, 7.862, 5.513], [-3.93, 3.931, 5.513], [-3.93, 7.862, 5.513], [0.0, 0.0, 5.513], [0.0, 3.931, 5.513], [-7.826, 9.803, 6.936], [-3.934, 5.895, 6.953], [-7.857, 5.909, 6.979], [0.005, 1.989, 6.922], [-0.016, 5.885, 6.972], [-1.993, 5.881, 8.438], [-1.956, 1.995, 8.398], [-9.801, 9.816, 8.369], [-5.88, 5.936, 8.432], [-5.883, 9.791, 8.457], [-5.926, 3.947, 9.752], [-2.178, 3.908, 9.813], [2.24, 3.91, 9.721], [-9.922, 7.889, 9.816], [-5.682, 7.858, 9.851], [0.081, 1.485, 10.332], [-7.745, 10.355, 10.454], [0.097, 4.174, 10.467], [-3.772, 8.074, 11.171], [-2.2, 5.792, 11.468], [-4.137, 3.836, 11.153], [-7.853, 7.665, 10.692], [-5.672, 6.076, 11.638], [2.359, 4.117, 12.153], [-10.095, 7.855, 12.347], [-6.126, 8.729, 12.456], [-1.707, 3.066, 12.129], [0.622, 2.313, 12.678], [0.142, 5.564, 12.486], [-8.277, 9.804, 12.899], [-1.996, 7.822, 13.353], [-8.035, 6.245, 12.728], [-3.936, 5.855, 13.578], [-4.403, 8.292, 14.454], [-9.125, 7.007, 14.886], [-7.164, 8.99, 14.996], [1.122, 4.501, 14.571], [-7.936, 11.693, 14.61], [-9.9, 9.685, 14.751], [-3.451, 3.324, 14.246], [-1.548, 5.205, 14.239], [-0.839, 2.531, 14.638], [-6.328, 6.401, 14.438], [-0.237, 5.941, 16.595], [2.387, 5.231, 16.9], [-2.194, 3.979, 16.624], [0.434, 3.286, 16.935], [-8.692, 10.501, 17.08], [-6.052, 9.866, 17.339], [-3.462, 9.27, 16.79], [-10.696, 8.506, 17.058], [-8.066, 7.889, 17.329], [-5.447, 7.291, 16.809], [-2.889, 6.67, 16.048], [-4.841, 4.714, 16.038], [-0.951, 4.749, 19.087], [1.684, 4.078, 19.247], [-2.895, 2.761, 19.001], [-0.333, 2.062, 19.234], [-9.541, 9.346, 19.408], [-6.879, 8.655, 19.632], [-4.205, 7.982, 19.061], [-7.497, 11.275, 19.52], [-8.761, 6.647, 19.767], [-6.204, 6.053, 19.122], [-3.603, 5.393, 18.499], [-1.598, 7.447, 18.435]]}}, {"contact_face": "(100)", "contact_strains_percent": [0.6, 0.6], "area_angstrom2": 77.2, "formula": "As25Ga50P25Pd73", "electron_barrier_eV": 1.25, "hole_barrier_eV": 0.55, "interface_energy_J_per_m2": -1.35, "k_mesh": [4, 4, 1], "largest_force_eV_per_angstrom": 0.064, "relaxation_settled": true, "thickest_mixed_layer_angstrom": 5.8, "contact_atoms": 73, "contact_atoms_over_3.6_angstrom_from_the_semiconductors": 16, "structure_from_the_learned_potential": {"lattice_angstrom": [[-7.861, 3.931, 0.0], [-3.93, -7.861, 0.0], [1.426, 0.577, 40.768]], "species": ["P", "P", "Pd", "Pd", "P", "Pd", "Pd", "Pd", "Pd", "Pd", "Pd", "Pd", "Pd", "P", "Pd", "Ga", "Ga", "Pd", "Ga", "P", "Pd", "Pd", "Pd", "Pd", "Pd", "Pd", "Pd", "Ga", "Pd", "Pd", "Pd", "Ga", "As", "As", "As", "As", "As", "Ga", "Ga", "Ga", "Ga", "Ga", "P", "P", "P", "P", "P", "Ga", "Ga", "Ga", "Ga", "Ga", "As", "As", "As", "As", "As", "Ga", "Ga", "Ga", "Ga", "Ga", "P", "P", "P", "P", "P", "Ga", "Ga", "Ga", "Ga", "Ga", "As", "As", "As", "As", "As", "Ga", "Ga", "Ga", "Ga", "Ga", "P", "P", "P", "P", "P", "Ga", "Ga", "Ga", "Ga", "Ga", "As", "As", "As", "As", "As", "Ga", "Ga", "Ga", "Ga", "Ga", "P", "P", "P", "P", "P", "Ga", "Ga", "Ga", "Ga", "Ga", "Pd", "As", "As", "Pd", "As", "Pd", "Pd", "As", "Pd", "Pd", "Pd", "Pd", "Pd", "Pd", "Pd", "Ga", "Ga", "Ga", "Ga", "As", "Ga", "Pd", "Pd", "Pd", "Pd", "Pd", "Pd", "Pd", "Pd", "Pd", "Pd", "Pd", "Pd", "Pd", "Pd", "Pd", "Pd", "Pd", "Pd", "Pd", "Pd", "Pd", "Pd", "Pd", "Pd", "Pd", "Pd", "Pd", "Pd", "Pd", "Pd", "Pd", "Pd", "Pd", "Pd", "Pd", "Pd", "Pd", "Pd", "Pd", "Pd"], "cartesian_positions_angstrom": [[-8.641, -3.483, -16.813], [-5.489, -0.752, -16.306], [-5.109, 1.613, -15.824], [-8.119, 2.147, -15.79], [-5.001, -7.24, -15.957], [-2.803, -3.863, -15.676], [-3.04, -0.898, -15.516], [-6.488, -5.812, -15.029], [-8.007, -0.834, -15.561], [-10.685, -2.902, -15.419], [-5.417, -2.689, -14.984], [-8.208, -3.706, -14.582], [-5.919, 0.003, -13.774], [-9.659, -1.072, -13.901], [-4.254, -5.024, -13.56], [-6.441, 2.661, -14.047], [-3.572, 0.368, -13.344], [-0.951, -0.074, -13.664], [-3.2, -2.524, -13.598], [-6.4, -4.19, -13.153], [-8.594, 0.942, -13.211], [-7.768, -1.716, -12.721], [-10.217, -2.987, -12.618], [-5.199, -2.508, -12.114], [-6.161, -6.197, -11.768], [-2.993, -3.962, -11.234], [-7.815, -4.006, -11.292], [-7.278, 0.072, -11.108], [-4.698, 0.021, -11.056], [-6.123, 2.25, -11.715], [-2.33, -1.259, -11.607], [-4.116, -7.846, -11.148], [-3.941, -2.058, -9.845], [-7.902, -2.043, -9.847], [-3.896, -5.762, -9.853], [-3.953, 1.963, -9.783], [-7.923, 1.972, -9.629], [-9.848, -1.962, -8.343], [-5.955, -2.009, -8.355], [-5.854, -5.863, -8.352], [-2.054, -1.983, -8.23], [-5.916, 1.985, -8.236], [-9.816, -3.901, -6.944], [-1.973, -3.958, -6.94], [-5.896, -3.937, -6.962], [-5.888, -0.035, -6.975], [-1.973, 0.028, -6.973], [-7.861, -3.931, -5.61], [-7.861, 0.0, -5.61], [-3.93, -3.931, -5.61], [-3.93, 0.0, -5.61], [0.0, 0.0, -5.61], [-7.861, -1.965, -4.171], [-7.861, 1.965, -4.171], [-3.93, -1.965, -4.171], [-3.93, 1.965, -4.171], [-3.93, -5.896, -4.171], [-9.826, -1.965, -2.731], [-1.965, -1.965, -2.731], [-5.896, -1.965, -2.731], [-5.896, 1.965, -2.731], [-5.896, -5.896, -2.731], [-9.826, -3.931, -1.39], [-1.965, -3.931, -1.39], [-5.896, -3.931, -1.39], [-5.896, 0.0, -1.39], [-1.965, 0.0, -1.39], [-7.861, -3.931, -0.048], [-7.861, 0.0, -0.048], [-3.93, -3.931, -0.048], [-3.93, 0.0, -0.048], [0.0, 0.0, -0.048], [-7.861, -1.965, 1.39], [-7.861, 1.965, 1.39], [-3.93, -1.965, 1.39], [-3.93, 1.965, 1.39], [-3.93, -5.896, 1.39], [-9.826, -1.965, 2.83], [-1.965, -1.965, 2.83], [-5.896, -1.965, 2.83], [-5.896, 1.965, 2.83], [-5.896, -5.896, 2.83], [-9.826, -3.931, 4.172], [-1.965, -3.931, 4.172], [-5.896, -3.931, 4.172], [-5.896, 0.0, 4.172], [-1.965, 0.0, 4.172], [-7.861, -3.931, 5.513], [-7.861, 0.0, 5.513], [-3.93, -3.931, 5.513], [-3.93, 0.0, 5.513], [0.0, 0.0, 5.513], [-7.867, -1.971, 6.961], [-7.848, 1.963, 6.942], [-3.976, -1.955, 6.948], [-3.93, 1.96, 6.966], [-3.903, -5.897, 6.938], [-1.99, -1.983, 8.325], [-5.857, -5.867, 8.364], [-9.824, -2.03, 8.417], [-5.924, -1.926, 8.436], [-5.896, 1.943, 8.423], [-1.75, -0.005, 9.642], [-2.041, -3.944, 9.668], [-5.923, -3.91, 9.736], [-9.784, -3.986, 9.809], [-5.963, 0.022, 9.787], [-3.236, 0.203, 11.369], [-3.965, -3.888, 11.042], [-7.997, 0.139, 11.059], [-7.809, -4.065, 11.192], [-7.778, 3.522, 11.211], [-5.523, 0.529, 12.043], [-8.211, -1.911, 12.499], [-3.446, -1.959, 12.561], [-7.216, -5.775, 12.974], [-4.738, -5.323, 13.0], [-7.88, 1.721, 13.014], [-2.094, -4.011, 13.237], [-5.617, 2.706, 13.253], [-5.813, -1.934, 13.241], [-10.522, -2.859, 13.344], [-1.391, 0.086, 13.402], [-8.182, -1.527, 14.916], [-3.08, -1.913, 14.944], [-5.955, -4.236, 14.949], [-5.289, 0.982, 14.957], [-3.307, -4.625, 15.369], [-2.749, 0.777, 15.408], [-3.764, -7.553, 15.467], [-8.596, -4.016, 15.456], [-7.99, 1.284, 15.548], [-5.626, -1.655, 15.598], [-9.982, -2.432, 16.936], [-1.375, -0.904, 16.964], [-6.441, 2.647, 16.996], [-4.908, -5.954, 16.992], [-1.725, -3.655, 17.041], [-4.449, -3.234, 17.135], [-7.625, -5.58, 17.113], [-4.088, -0.461, 17.144], [-6.84, -0.121, 17.15], [-7.192, -2.864, 17.167], [-5.262, 1.099, 19.072], [-2.487, 0.696, 19.056], [-3.696, -7.542, 18.988], [-8.833, -3.998, 19.066], [-5.651, -1.684, 19.133], [-2.912, -2.082, 19.062], [-8.042, 1.487, 19.051], [-6.032, -4.414, 19.106], [-3.271, -4.825, 19.049], [-8.421, -1.288, 19.095], [-4.093, -0.516, 21.004], [-1.37, -0.905, 20.954], [-6.453, 2.674, 20.958], [-7.648, -5.581, 21.001], [-4.4, -3.283, 21.105], [-1.757, -3.639, 21.077], [-6.838, -0.077, 20.992], [-4.859, -5.962, 20.988], [-9.987, -2.405, 21.034], [-7.192, -2.856, 21.08], [-2.845, -2.017, 23.135], [-8.014, 1.524, 22.896], [-5.352, 1.079, 22.994], [-2.556, 0.706, 22.88], [-3.207, -4.844, 23.357], [-8.323, -1.17, 23.007], [-5.512, -1.694, 23.085], [-3.788, -7.577, 22.833], [-8.895, -4.038, 22.999], [-5.921, -4.497, 23.062]]}, "structure_relaxed_in_r2scan": {"lattice_angstrom": [[-7.861, 3.931, 0.0], [-3.93, -7.861, 0.0], [1.475, 0.581, 40.795]], "species": ["P", "P", "Pd", "Pd", "P", "Pd", "Pd", "Pd", "Pd", "Pd", "Pd", "Pd", "Pd", "P", "Pd", "Ga", "Ga", "Pd", "Ga", "P", "Pd", "Pd", "Pd", "Pd", "Pd", "Pd", "Pd", "Ga", "Pd", "Pd", "Pd", "Ga", "As", "As", "As", "As", "As", "Ga", "Ga", "Ga", "Ga", "Ga", "P", "P", "P", "P", "P", "Ga", "Ga", "Ga", "Ga", "Ga", "As", "As", "As", "As", "As", "Ga", "Ga", "Ga", "Ga", "Ga", "P", "P", "P", "P", "P", "Ga", "Ga", "Ga", "Ga", "Ga", "As", "As", "As", "As", "As", "Ga", "Ga", "Ga", "Ga", "Ga", "P", "P", "P", "P", "P", "Ga", "Ga", "Ga", "Ga", "Ga", "As", "As", "As", "As", "As", "Ga", "Ga", "Ga", "Ga", "Ga", "P", "P", "P", "P", "P", "Ga", "Ga", "Ga", "Ga", "Ga", "Pd", "As", "As", "Pd", "As", "Pd", "Pd", "As", "Pd", "Pd", "Pd", "Pd", "Pd", "Pd", "Pd", "Ga", "Ga", "Ga", "Ga", "As", "Ga", "Pd", "Pd", "Pd", "Pd", "Pd", "Pd", "Pd", "Pd", "Pd", "Pd", "Pd", "Pd", "Pd", "Pd", "Pd", "Pd", "Pd", "Pd", "Pd", "Pd", "Pd", "Pd", "Pd", "Pd", "Pd", "Pd", "Pd", "Pd", "Pd", "Pd", "Pd", "Pd", "Pd", "Pd", "Pd", "Pd", "Pd", "Pd", "Pd", "Pd"], "cartesian_positions_angstrom": [[-8.717, -3.48, -16.856], [-5.53, -0.811, -16.357], [-5.136, 1.59, -15.843], [-8.132, 2.161, -15.812], [-5.029, -7.281, -15.963], [-2.837, -3.884, -15.691], [-3.086, -0.899, -15.506], [-6.498, -5.815, -15.016], [-8.002, -0.796, -15.571], [-10.707, -2.876, -15.461], [-5.417, -2.716, -14.986], [-8.192, -3.683, -14.647], [-5.913, -0.013, -13.759], [-9.666, -1.083, -13.932], [-4.236, -5.009, -13.509], [-6.433, 2.661, -14.058], [-3.562, 0.37, -13.339], [-0.93, -0.08, -13.672], [-3.187, -2.555, -13.602], [-6.446, -4.2, -13.175], [-8.575, 0.937, -13.229], [-7.813, -1.719, -12.678], [-10.223, -3.007, -12.664], [-5.202, -2.512, -12.141], [-6.144, -6.199, -11.786], [-3.023, -3.93, -11.175], [-7.78, -4.009, -11.275], [-7.311, 0.109, -11.116], [-4.712, 0.012, -11.068], [-6.16, 2.249, -11.721], [-2.334, -1.263, -11.634], [-4.126, -7.822, -11.131], [-3.942, -2.058, -9.825], [-7.89, -2.021, -9.848], [-3.909, -5.752, -9.805], [-3.937, 1.962, -9.781], [-7.901, 1.999, -9.601], [-9.837, -1.96, -8.341], [-5.94, -2.006, -8.352], [-5.875, -5.859, -8.321], [-2.061, -1.99, -8.237], [-5.891, 1.989, -8.222], [-9.808, -3.896, -6.937], [-1.968, -3.961, -6.935], [-5.902, -3.924, -6.943], [-5.888, -0.033, -6.966], [-1.968, 0.02, -6.965], [-7.861, -3.931, -5.61], [-7.861, 0.0, -5.61], [-3.93, -3.931, -5.61], [-3.93, 0.0, -5.61], [0.0, 0.0, -5.61], [-7.861, -1.965, -4.171], [-7.861, 1.965, -4.171], [-3.93, -1.965, -4.171], [-3.93, 1.965, -4.171], [-3.93, -5.896, -4.171], [-9.826, -1.965, -2.731], [-1.965, -1.965, -2.731], [-5.896, -1.965, -2.731], [-5.896, 1.965, -2.731], [-5.896, -5.896, -2.731], [-9.826, -3.931, -1.39], [-1.965, -3.931, -1.39], [-5.896, -3.931, -1.39], [-5.896, 0.0, -1.39], [-1.965, 0.0, -1.39], [-7.861, -3.931, -0.048], [-7.861, 0.0, -0.048], [-3.93, -3.931, -0.048], [-3.93, 0.0, -0.048], [0.0, 0.0, -0.048], [-7.861, -1.965, 1.39], [-7.861, 1.965, 1.39], [-3.93, -1.965, 1.39], [-3.93, 1.965, 1.39], [-3.93, -5.896, 1.39], [-9.826, -1.965, 2.83], [-1.965, -1.965, 2.83], [-5.896, -1.965, 2.83], [-5.896, 1.965, 2.83], [-5.896, -5.896, 2.83], [-9.826, -3.931, 4.172], [-1.965, -3.931, 4.172], [-5.896, -3.931, 4.172], [-5.896, 0.0, 4.172], [-1.965, 0.0, 4.172], [-7.861, -3.931, 5.513], [-7.861, 0.0, 5.513], [-3.93, -3.931, 5.513], [-3.93, 0.0, 5.513], [0.0, 0.0, 5.513], [-7.861, -1.969, 6.961], [-7.849, 1.961, 6.938], [-3.968, -1.956, 6.948], [-3.924, 1.96, 6.965], [-3.906, -5.895, 6.936], [-1.985, -1.984, 8.329], [-5.854, -5.872, 8.37], [-9.824, -2.022, 8.406], [-5.915, -1.935, 8.436], [-5.896, 1.942, 8.412], [-1.755, -0.012, 9.654], [-2.047, -3.943, 9.668], [-5.926, -3.916, 9.734], [-9.789, -3.982, 9.792], [-5.982, 0.017, 9.762], [-3.248, 0.146, 11.381], [-3.972, -3.906, 11.055], [-7.998, 0.104, 11.051], [-7.832, -4.027, 11.179], [-7.765, 3.545, 11.213], [-5.534, 0.574, 11.996], [-8.187, -1.913, 12.519], [-3.397, -1.998, 12.561], [-7.212, -5.776, 12.956], [-4.768, -5.314, 12.987], [-7.88, 1.755, 12.986], [-2.033, -4.019, 13.271], [-5.59, 2.739, 13.236], [-5.775, -1.908, 13.192], [-10.568, -2.829, 13.325], [-1.422, 0.095, 13.386], [-8.151, -1.51, 14.937], [-3.055, -1.9, 14.943], [-5.991, -4.23, 14.945], [-5.314, 0.956, 14.938], [-3.343, -4.618, 15.361], [-2.762, 0.755, 15.409], [-3.78, -7.555, 15.463], [-8.61, -4.005, 15.471], [-7.987, 1.279, 15.569], [-5.625, -1.662, 15.575], [-9.993, -2.426, 16.92], [-1.375, -0.912, 16.982], [-6.44, 2.654, 17.004], [-4.915, -5.955, 16.977], [-1.734, -3.671, 17.039], [-4.455, -3.23, 17.116], [-7.633, -5.587, 17.084], [-4.097, -0.468, 17.137], [-6.835, -0.13, 17.162], [-7.196, -2.86, 17.176], [-5.259, 1.102, 19.059], [-2.488, 0.683, 19.056], [-3.7, -7.541, 18.982], [-8.841, -4.0, 19.068], [-5.653, -1.698, 19.138], [-2.914, -2.082, 19.053], [-8.051, 1.481, 19.053], [-6.032, -4.431, 19.085], [-3.279, -4.823, 19.044], [-8.436, -1.294, 19.089], [-4.093, -0.537, 21.01], [-1.372, -0.914, 20.977], [-6.455, 2.678, 20.967], [-7.647, -5.598, 21.0], [-4.392, -3.296, 21.121], [-1.765, -3.638, 21.09], [-6.845, -0.069, 20.99], [-4.878, -5.963, 21.002], [-10.005, -2.397, 21.055], [-7.196, -2.866, 21.072], [-2.836, -2.028, 23.18], [-7.996, 1.529, 22.926], [-5.346, 1.069, 23.01], [-2.563, 0.699, 22.895], [-3.221, -4.862, 23.399], [-8.311, -1.163, 22.996], [-5.516, -1.7, 23.089], [-3.8, -7.58, 22.856], [-8.881, -4.053, 22.995], [-5.929, -4.491, 23.092]]}}, {"contact_face": "(110)", "contact_strains_percent": [0.6, -5.2], "area_angstrom2": 61.8, "formula": "As16Ga38P17Pd52", "electron_barrier_eV": 1.29, "hole_barrier_eV": 0.51, "interface_energy_J_per_m2": -1.33, "rough_electron_barriers_at_the_semiconductors_upper_and_lower_faces_from_the_field_in_its_middle_eV": [1.22, 1.37], "depth_of_the_deepest_atom_whose_bonding_differs_from_the_bulks_angstrom": 4.1, "k_mesh": [6, 2, 1], "largest_force_eV_per_angstrom": 0.068, "relaxation_settled": true, "thickest_mixed_layer_angstrom": 3.8, "contact_atoms": 52, "contact_atoms_over_3.6_angstrom_from_the_semiconductors": 13, "structure_from_the_learned_potential": {"lattice_angstrom": [[3.93, 3.931, 0.0], [-7.861, 7.861, 0.0], [0.358, 1.21, 36.135]], "species": ["Pd", "Pd", "Pd", "Pd", "Pd", "Pd", "Ga", "Ga", "Pd", "Pd", "Pd", "Pd", "P", "Ga", "Pd", "Ga", "Pd", "Pd", "Ga", "Pd", "Pd", "Pd", "Pd", "Pd", "As", "As", "As", "As", "Ga", "Ga", "Ga", "Ga", "P", "P", "P", "P", "Ga", "Ga", "Ga", "Ga", "As", "As", "As", "As", "Ga", "Ga", "Ga", "Ga", "P", "P", "P", "P", "Ga", "Ga", "Ga", "Ga", "As", "As", "As", "As", "Ga", "Ga", "Ga", "Ga", "P", "P", "P", "P", "Ga", "Ga", "Ga", "Ga", "As", "As", "As", "As", "Ga", "Ga", "Ga", "Ga", "P", "Pd", "P", "P", "P", "Pd", "Pd", "Pd", "Pd", "Pd", "Ga", "Pd", "Ga", "Pd", "Pd", "Pd", "Ga", "Ga", "Ga", "Pd", "Pd", "Pd", "Pd", "Pd", "Pd", "Pd", "Pd", "Pd", "Pd", "Pd", "Pd", "Pd", "Pd", "Pd", "Pd", "Pd", "Pd", "Pd", "Pd", "Pd", "Pd", "Pd", "Pd"], "cartesian_positions_angstrom": [[-2.024, 4.756, -15.752], [0.596, 2.046, -15.69], [-4.681, 7.291, -15.767], [-2.666, 9.196, -15.73], [2.575, 4.072, -15.568], [-0.11, 6.729, -15.559], [-4.256, 5.101, -14.668], [-1.686, 2.483, -14.519], [0.216, 4.39, -14.208], [-5.027, 9.508, -14.208], [-6.901, 7.437, -14.041], [-2.542, 6.962, -14.026], [-2.914, 9.124, -13.408], [2.32, 3.797, -13.0], [-2.426, 4.41, -12.989], [-0.432, 6.347, -12.933], [0.37, 1.999, -12.93], [-4.965, 5.987, -12.376], [-5.556, 8.422, -12.027], [1.828, 5.914, -11.721], [-3.212, 7.982, -11.334], [-0.107, 4.0, -11.263], [0.074, 0.044, -11.125], [-0.272, 7.747, -10.931], [-3.936, 6.011, -9.869], [-0.043, 2.078, -9.797], [-3.899, 9.833, -9.789], [0.018, 5.77, -9.642], [-5.868, 9.789, -8.346], [-5.873, 5.914, -8.329], [-2.023, 5.906, -8.318], [-1.939, 1.95, -8.24], [-1.958, 7.875, -6.966], [-5.907, 7.859, -6.954], [1.976, 3.891, -6.956], [-1.974, 3.939, -6.949], [-3.93, 3.931, -5.61], [-3.93, 7.862, -5.61], [0.0, 0.0, -5.61], [0.0, 3.931, -5.61], [-3.93, 5.896, -4.171], [-3.93, 9.827, -4.171], [0.0, 1.965, -4.171], [0.0, 5.896, -4.171], [-1.965, 9.827, -2.731], [-5.896, 9.827, -2.731], [1.965, 5.896, -2.731], [-1.965, 5.896, -2.731], [-1.965, 7.862, -1.39], [-5.896, 7.862, -1.39], [1.965, 3.931, -1.39], [-1.965, 3.931, -1.39], [-3.93, 3.931, -0.048], [-3.93, 7.862, -0.048], [0.0, 0.0, -0.048], [0.0, 3.931, -0.048], [-3.93, 5.896, 1.39], [-3.93, 9.827, 1.39], [0.0, 1.965, 1.39], [0.0, 5.896, 1.39], [-1.965, 9.827, 2.83], [-5.896, 9.827, 2.83], [1.965, 5.896, 2.83], [-1.965, 5.896, 2.83], [-1.965, 7.862, 4.172], [-5.896, 7.862, 4.172], [1.965, 3.931, 4.172], [-1.965, 3.931, 4.172], [-3.93, 3.931, 5.513], [-3.93, 7.862, 5.513], [0.0, 0.0, 5.513], [0.0, 3.931, 5.513], [-3.943, 5.9, 6.954], [-3.885, 9.816, 6.973], [0.029, 1.958, 6.923], [-0.019, 5.917, 6.987], [2.005, 5.754, 8.323], [-5.874, 9.704, 8.376], [-2.016, 6.116, 8.427], [-1.922, 9.847, 8.474], [1.988, 3.826, 9.669], [-0.375, 3.374, 9.835], [-5.803, 7.847, 9.824], [-2.051, 7.981, 10.016], [-2.313, 4.487, 10.148], [1.148, 6.184, 10.728], [-3.922, 11.347, 10.949], [-4.011, 8.127, 11.352], [-4.127, 4.65, 11.506], [-1.609, 6.154, 11.604], [-0.464, 1.817, 11.848], [1.383, 3.691, 11.953], [-5.932, 6.406, 12.098], [-1.474, 3.777, 12.886], [-6.316, 8.809, 12.956], [-2.081, 8.202, 13.348], [0.503, 5.712, 13.318], [-3.723, 6.272, 13.543], [-4.628, 10.697, 13.491], [-1.055, 1.321, 14.279], [-3.61, 3.949, 14.599], [-6.274, 6.614, 14.637], [0.855, 3.295, 14.534], [-1.58, 5.855, 14.703], [-4.317, 8.527, 14.736], [-3.954, 6.214, 16.133], [-1.321, 3.548, 16.082], [-6.673, 8.913, 16.062], [-1.986, 8.2, 16.134], [0.711, 5.53, 16.067], [-4.707, 10.909, 16.06], [-3.601, 3.891, 17.527], [-1.022, 1.332, 17.579], [-6.314, 6.604, 17.506], [-1.612, 5.867, 17.53], [0.926, 3.289, 17.567], [-4.347, 8.57, 17.516], [0.654, 5.581, 19.028], [-4.648, 10.846, 18.985], [-2.006, 8.197, 18.901], [-1.363, 3.618, 19.014], [-6.618, 8.846, 19.008], [-3.963, 6.214, 18.89]]}, "structure_relaxed_in_r2scan": {"lattice_angstrom": [[3.93, 3.931, 0.0], [-7.861, 7.861, 0.0], [0.362, 1.211, 36.125]], "species": ["Pd", "Pd", "Pd", "Pd", "Pd", "Pd", "Ga", "Ga", "Pd", "Pd", "Pd", "Pd", "P", "Ga", "Pd", "Ga", "Pd", "Pd", "Ga", "Pd", "Pd", "Pd", "Pd", "Pd", "As", "As", "As", "As", "Ga", "Ga", "Ga", "Ga", "P", "P", "P", "P", "Ga", "Ga", "Ga", "Ga", "As", "As", "As", "As", "Ga", "Ga", "Ga", "Ga", "P", "P", "P", "P", "Ga", "Ga", "Ga", "Ga", "As", "As", "As", "As", "Ga", "Ga", "Ga", "Ga", "P", "P", "P", "P", "Ga", "Ga", "Ga", "Ga", "As", "As", "As", "As", "Ga", "Ga", "Ga", "Ga", "P", "Pd", "P", "P", "P", "Pd", "Pd", "Pd", "Pd", "Pd", "Ga", "Pd", "Ga", "Pd", "Pd", "Pd", "Ga", "Ga", "Ga", "Pd", "Pd", "Pd", "Pd", "Pd", "Pd", "Pd", "Pd", "Pd", "Pd", "Pd", "Pd", "Pd", "Pd", "Pd", "Pd", "Pd", "Pd", "Pd", "Pd", "Pd", "Pd", "Pd", "Pd"], "cartesian_positions_angstrom": [[-2.017, 4.757, -15.762], [0.608, 2.019, -15.659], [-4.698, 7.308, -15.779], [-2.674, 9.23, -15.736], [2.572, 4.051, -15.57], [-0.098, 6.733, -15.536], [-4.258, 5.121, -14.679], [-1.659, 2.482, -14.529], [0.211, 4.375, -14.198], [-5.008, 9.464, -14.192], [-6.91, 7.442, -13.998], [-2.53, 6.983, -14.064], [-2.884, 9.135, -13.417], [2.369, 3.78, -13.036], [-2.441, 4.438, -13.022], [-0.47, 6.318, -12.914], [0.444, 2.021, -12.867], [-4.935, 5.955, -12.329], [-5.556, 8.4, -11.994], [1.819, 5.878, -11.845], [-3.213, 7.997, -11.352], [-0.189, 4.045, -11.245], [0.067, 0.072, -11.074], [-0.11, 7.738, -10.897], [-3.951, 6.004, -9.842], [-0.057, 2.121, -9.788], [-3.904, 9.835, -9.774], [0.029, 5.771, -9.595], [-5.881, 9.789, -8.352], [-5.885, 5.916, -8.318], [-2.025, 5.906, -8.312], [-1.932, 1.946, -8.218], [-1.962, 7.874, -6.962], [-5.911, 7.863, -6.95], [1.981, 3.884, -6.946], [-1.975, 3.944, -6.938], [-3.93, 3.931, -5.61], [-3.93, 7.862, -5.61], [0.0, 0.0, -5.61], [0.0, 3.931, -5.61], [-3.93, 5.896, -4.171], [-3.93, 9.827, -4.171], [0.0, 1.965, -4.171], [0.0, 5.896, -4.171], [-1.965, 9.827, -2.731], [-5.896, 9.827, -2.731], [1.965, 5.896, -2.731], [-1.965, 5.896, -2.731], [-1.965, 7.862, -1.39], [-5.896, 7.862, -1.39], [1.965, 3.931, -1.39], [-1.965, 3.931, -1.39], [-3.93, 3.931, -0.048], [-3.93, 7.862, -0.048], [0.0, 0.0, -0.048], [0.0, 3.931, -0.048], [-3.93, 5.896, 1.39], [-3.93, 9.827, 1.39], [0.0, 1.965, 1.39], [0.0, 5.896, 1.39], [-1.965, 9.827, 2.83], [-5.896, 9.827, 2.83], [1.965, 5.896, 2.83], [-1.965, 5.896, 2.83], [-1.965, 7.862, 4.172], [-5.896, 7.862, 4.172], [1.965, 3.931, 4.172], [-1.965, 3.931, 4.172], [-3.93, 3.931, 5.513], [-3.93, 7.862, 5.513], [0.0, 0.0, 5.513], [0.0, 3.931, 5.513], [-3.956, 5.897, 6.945], [-3.884, 9.816, 6.968], [0.004, 1.954, 6.924], [-0.009, 5.92, 6.987], [1.987, 5.783, 8.382], [-5.889, 9.713, 8.356], [-2.017, 6.078, 8.397], [-1.931, 9.835, 8.485], [1.984, 3.811, 9.633], [-0.37, 3.368, 9.803], [-5.781, 7.855, 9.79], [-2.063, 7.93, 9.958], [-2.289, 4.505, 10.145], [1.156, 6.244, 10.808], [-3.905, 11.404, 10.898], [-3.997, 8.121, 11.335], [-4.182, 4.697, 11.404], [-1.653, 6.134, 11.656], [-0.448, 1.849, 11.866], [1.417, 3.705, 11.95], [-5.98, 6.425, 12.102], [-1.419, 3.765, 12.998], [-6.299, 8.809, 12.961], [-2.066, 8.224, 13.319], [0.501, 5.687, 13.359], [-3.763, 6.264, 13.557], [-4.623, 10.703, 13.51], [-1.032, 1.308, 14.307], [-3.613, 3.95, 14.6], [-6.262, 6.609, 14.634], [0.885, 3.294, 14.561], [-1.607, 5.893, 14.71], [-4.302, 8.525, 14.739], [-3.943, 6.217, 16.152], [-1.323, 3.563, 16.06], [-6.665, 8.901, 16.063], [-1.972, 8.202, 16.138], [0.701, 5.549, 16.06], [-4.691, 10.896, 16.07], [-3.588, 3.89, 17.536], [-1.021, 1.346, 17.551], [-6.297, 6.599, 17.508], [-1.601, 5.863, 17.539], [0.924, 3.299, 17.549], [-4.334, 8.575, 17.513], [0.671, 5.568, 19.041], [-4.65, 10.862, 18.969], [-1.991, 8.208, 18.906], [-1.345, 3.607, 19.015], [-6.628, 8.856, 18.986], [-3.958, 6.22, 18.892]]}}, {"contact_face": "(100)", "contact_strains_percent": [0.6, 0.6], "area_angstrom2": 61.8, "formula": "As19Ga37P19Pd58", "electron_barrier_eV": 0.98, "hole_barrier_eV": 0.83, "interface_energy_J_per_m2": -1.14, "rough_electron_barriers_at_the_semiconductors_upper_and_lower_faces_from_the_field_in_its_middle_eV": [0.9, 1.06], "depth_of_the_deepest_atom_whose_bonding_differs_from_the_bulks_angstrom": 4.1, "k_mesh": [4, 4, 1], "largest_force_eV_per_angstrom": 0.057, "relaxation_settled": true, "thickest_mixed_layer_angstrom": 5.4, "contact_atoms": 58, "contact_atoms_over_3.6_angstrom_from_the_semiconductors": 13, "structure_from_the_learned_potential": {"lattice_angstrom": [[7.861, 0.0, 0.0], [0.0, 7.861, 0.0], [0.506, -0.826, 38.786]], "species": ["P", "P", "Ga", "Pd", "Pd", "Pd", "Pd", "Pd", "Pd", "Pd", "P", "As", "Pd", "Pd", "Pd", "Pd", "Pd", "Pd", "Pd", "Pd", "Ga", "Ga", "Ga", "Pd", "Ga", "As", "As", "As", "As", "Ga", "Ga", "Ga", "Ga", "P", "P", "P", "P", "Ga", "Ga", "Ga", "Ga", "As", "As", "As", "As", "Ga", "Ga", "Ga", "Ga", "P", "P", "P", "P", "Ga", "Ga", "Ga", "Ga", "As", "As", "As", "As", "Ga", "Ga", "Ga", "Ga", "P", "P", "P", "P", "Ga", "Ga", "Ga", "Ga", "As", "As", "As", "As", "Ga", "Ga", "Ga", "Ga", "P", "P", "P", "P", "Ga", "Pd", "Pd", "Pd", "Pd", "Pd", "Pd", "Ga", "Pd", "Pd", "Pd", "Pd", "Ga", "As", "Ga", "As", "Pd", "Pd", "Pd", "Pd", "Pd", "Pd", "Pd", "Pd", "Pd", "Pd", "Pd", "Pd", "Pd", "Pd", "Pd", "Pd", "Pd", "Pd", "Pd", "Pd", "Pd", "Pd", "Pd", "Pd", "Pd", "Pd", "Pd", "Pd", "Pd", "Pd", "Pd", "Pd"], "cartesian_positions_angstrom": [[3.144, 0.801, -16.553], [5.495, 2.93, -16.617], [2.079, 5.02, -15.322], [5.088, 6.871, -15.739], [7.224, 4.794, -15.796], [6.796, 1.237, -15.641], [1.407, 2.641, -15.619], [1.268, 7.37, -15.526], [4.396, 3.707, -14.79], [3.43, 0.985, -14.334], [5.886, 5.544, -14.083], [0.641, 1.194, -13.756], [6.966, 3.128, -13.543], [3.553, 6.079, -13.518], [0.311, 5.846, -13.398], [6.156, -0.019, -13.216], [1.989, 3.624, -13.039], [5.797, 5.282, -11.808], [2.052, 1.134, -11.734], [4.744, 2.28, -12.296], [4.203, -0.114, -11.641], [0.122, 3.896, -11.38], [3.574, 4.146, -11.244], [1.974, 6.16, -11.258], [7.688, 7.669, -11.279], [7.822, 1.907, -9.877], [3.826, 2.033, -9.865], [4.08, 6.069, -9.713], [-0.043, 5.758, -9.672], [5.84, 1.945, -8.422], [1.881, 1.944, -8.354], [2.002, 5.905, -8.284], [5.929, 5.877, -8.132], [5.895, 0.044, -6.948], [5.889, 3.857, -6.953], [1.967, 7.873, -6.965], [1.972, 3.911, -6.982], [0.0, 0.0, -5.61], [7.861, 3.931, -5.61], [3.93, 7.862, -5.61], [3.93, 3.931, -5.61], [0.0, 1.965, -4.171], [0.0, 5.896, -4.171], [3.93, 1.965, -4.171], [3.93, 5.896, -4.171], [5.896, 1.965, -2.731], [5.896, 5.896, -2.731], [1.965, 1.965, -2.731], [1.965, 5.896, -2.731], [5.896, 0.0, -1.39], [5.896, 3.931, -1.39], [1.965, 7.862, -1.39], [1.965, 3.931, -1.39], [0.0, 0.0, -0.048], [7.861, 3.931, -0.048], [3.93, 7.862, -0.048], [3.93, 3.931, -0.048], [0.0, 1.965, 1.39], [0.0, 5.896, 1.39], [3.93, 1.965, 1.39], [3.93, 5.896, 1.39], [5.896, 1.965, 2.83], [5.896, 5.896, 2.83], [1.965, 1.965, 2.83], [1.965, 5.896, 2.83], [5.896, 0.0, 4.172], [5.896, 3.931, 4.172], [1.965, 7.862, 4.172], [1.965, 3.931, 4.172], [0.0, 0.0, 5.513], [7.861, 3.931, 5.513], [3.93, 7.862, 5.513], [3.93, 3.931, 5.513], [0.012, 1.964, 6.952], [0.009, 5.894, 6.967], [3.93, 1.954, 6.966], [3.923, 5.905, 6.95], [5.89, 5.935, 8.364], [5.911, 1.965, 8.368], [1.961, 1.943, 8.408], [1.976, 5.946, 8.411], [2.137, 3.936, 9.783], [5.851, 3.941, 9.746], [5.884, 0.008, 9.805], [1.863, 0.03, 9.911], [0.046, 4.368, 10.972], [3.898, 0.55, 11.103], [1.403, 2.06, 11.14], [7.759, 7.295, 11.139], [2.46, 5.968, 11.177], [6.41, 2.007, 11.2], [4.006, 3.639, 11.199], [5.028, 6.059, 11.38], [6.142, 4.277, 12.886], [1.648, 4.099, 13.014], [1.837, 0.078, 13.057], [5.814, 7.825, 13.057], [7.768, 2.028, 13.369], [3.75, 1.953, 13.467], [3.632, 5.996, 13.57], [7.765, 6.1, 13.682], [5.766, 2.098, 14.95], [3.812, 3.982, 14.97], [1.829, 2.081, 15.055], [3.811, 0.112, 15.105], [7.722, 4.006, 15.142], [5.733, 5.972, 15.112], [7.712, 0.166, 15.154], [1.801, 5.992, 15.196], [5.736, 0.126, 17.082], [3.796, 5.968, 17.074], [5.736, 4.011, 17.069], [3.818, 2.085, 17.066], [1.834, 0.131, 17.102], [7.684, 5.998, 17.122], [1.843, 4.008, 17.087], [7.704, 2.083, 17.106], [3.782, 0.089, 19.006], [1.808, 5.972, 19.033], [3.784, 4.027, 19.064], [1.878, 2.097, 19.025], [7.697, 0.082, 19.016], [5.735, 5.973, 19.052], [7.731, 4.068, 19.051], [5.734, 2.092, 19.045], [1.783, 0.118, 20.919], [7.72, 6.051, 21.089], [1.842, 4.028, 21.088], [7.829, 2.072, 20.911], [5.681, 0.068, 20.987], [3.703, 5.908, 21.06], [5.748, 4.081, 21.041], [3.818, 2.102, 21.199]]}, "structure_relaxed_in_r2scan": {"lattice_angstrom": [[7.861, 0.0, 0.0], [0.0, 7.861, 0.0], [0.534, -0.838, 38.783]], "species": ["P", "P", "Ga", "Pd", "Pd", "Pd", "Pd", "Pd", "Pd", "Pd", "P", "As", "Pd", "Pd", "Pd", "Pd", "Pd", "Pd", "Pd", "Pd", "Ga", "Ga", "Ga", "Pd", "Ga", "As", "As", "As", "As", "Ga", "Ga", "Ga", "Ga", "P", "P", "P", "P", "Ga", "Ga", "Ga", "Ga", "As", "As", "As", "As", "Ga", "Ga", "Ga", "Ga", "P", "P", "P", "P", "Ga", "Ga", "Ga", "Ga", "As", "As", "As", "As", "Ga", "Ga", "Ga", "Ga", "P", "P", "P", "P", "Ga", "Ga", "Ga", "Ga", "As", "As", "As", "As", "Ga", "Ga", "Ga", "Ga", "P", "P", "P", "P", "Ga", "Pd", "Pd", "Pd", "Pd", "Pd", "Pd", "Ga", "Pd", "Pd", "Pd", "Pd", "Ga", "As", "Ga", "As", "Pd", "Pd", "Pd", "Pd", "Pd", "Pd", "Pd", "Pd", "Pd", "Pd", "Pd", "Pd", "Pd", "Pd", "Pd", "Pd", "Pd", "Pd", "Pd", "Pd", "Pd", "Pd", "Pd", "Pd", "Pd", "Pd", "Pd", "Pd", "Pd", "Pd", "Pd", "Pd"], "cartesian_positions_angstrom": [[3.076, 0.797, -16.543], [5.471, 2.939, -16.646], [2.075, 4.998, -15.292], [5.062, 6.9, -15.727], [7.185, 4.789, -15.794], [6.792, 1.27, -15.688], [1.388, 2.642, -15.582], [1.228, 7.337, -15.559], [4.427, 3.733, -14.794], [3.349, 0.947, -14.327], [5.88, 5.57, -14.089], [0.561, 1.13, -13.723], [6.986, 3.148, -13.522], [3.559, 6.055, -13.494], [0.307, 5.849, -13.397], [6.136, -0.014, -13.224], [2.031, 3.631, -13.01], [5.813, 5.246, -11.835], [2.05, 1.142, -11.744], [4.701, 2.27, -12.342], [4.185, -0.123, -11.637], [0.125, 3.9, -11.364], [3.602, 4.137, -11.177], [1.975, 6.128, -11.256], [7.69, 7.67, -11.279], [7.854, 1.912, -9.876], [3.848, 2.03, -9.863], [4.118, 6.098, -9.717], [-0.078, 5.777, -9.676], [5.861, 1.955, -8.43], [1.905, 1.957, -8.345], [2.006, 5.922, -8.336], [5.924, 5.88, -8.11], [5.899, 0.054, -6.942], [5.889, 3.856, -6.938], [1.97, 7.872, -6.969], [1.977, 3.936, -6.986], [0.0, 0.0, -5.61], [7.861, 3.931, -5.61], [3.93, 7.862, -5.61], [3.93, 3.931, -5.61], [0.0, 1.965, -4.171], [0.0, 5.896, -4.171], [3.93, 1.965, -4.171], [3.93, 5.896, -4.171], [5.896, 1.965, -2.731], [5.896, 5.896, -2.731], [1.965, 1.965, -2.731], [1.965, 5.896, -2.731], [5.896, 0.0, -1.39], [5.896, 3.931, -1.39], [1.965, 7.862, -1.39], [1.965, 3.931, -1.39], [0.0, 0.0, -0.048], [7.861, 3.931, -0.048], [3.93, 7.862, -0.048], [3.93, 3.931, -0.048], [0.0, 1.965, 1.39], [0.0, 5.896, 1.39], [3.93, 1.965, 1.39], [3.93, 5.896, 1.39], [5.896, 1.965, 2.83], [5.896, 5.896, 2.83], [1.965, 1.965, 2.83], [1.965, 5.896, 2.83], [5.896, 0.0, 4.172], [5.896, 3.931, 4.172], [1.965, 7.862, 4.172], [1.965, 3.931, 4.172], [0.0, 0.0, 5.513], [7.861, 3.931, 5.513], [3.93, 7.862, 5.513], [3.93, 3.931, 5.513], [0.006, 1.966, 6.958], [0.017, 5.895, 6.968], [3.913, 1.954, 6.981], [3.926, 5.906, 6.945], [5.892, 5.938, 8.372], [5.902, 1.989, 8.389], [1.943, 1.932, 8.434], [1.988, 5.95, 8.418], [2.165, 3.937, 9.728], [5.892, 3.962, 9.772], [5.882, 0.016, 9.8], [1.847, 0.003, 9.891], [0.092, 4.373, 10.867], [3.893, 0.543, 11.057], [1.389, 2.05, 11.115], [7.755, 7.228, 11.12], [2.481, 5.955, 11.181], [6.382, 1.952, 11.192], [4.012, 3.598, 11.249], [5.024, 6.021, 11.333], [6.214, 4.291, 12.841], [1.559, 4.124, 12.993], [1.814, 0.079, 13.052], [5.791, 7.774, 13.041], [7.777, 2.054, 13.362], [3.736, 1.994, 13.436], [3.632, 6.024, 13.544], [7.757, 6.1, 13.69], [5.752, 2.109, 14.891], [3.783, 3.998, 14.928], [1.83, 2.087, 15.047], [3.801, 0.122, 15.083], [7.716, 3.994, 15.161], [5.718, 5.96, 15.117], [7.703, 0.187, 15.132], [1.803, 5.998, 15.186], [5.727, 0.131, 17.048], [3.788, 5.979, 17.061], [5.72, 4.006, 17.038], [3.821, 2.084, 17.045], [1.831, 0.134, 17.081], [7.678, 6.003, 17.123], [1.846, 4.01, 17.066], [7.696, 2.081, 17.109], [3.778, 0.099, 19.009], [1.808, 5.964, 19.04], [3.777, 4.027, 19.078], [1.883, 2.113, 19.022], [7.689, 0.078, 19.007], [5.728, 5.963, 19.055], [7.73, 4.078, 19.048], [5.727, 2.099, 19.052], [1.774, 0.124, 20.929], [7.712, 6.055, 21.082], [1.845, 4.036, 21.126], [7.826, 2.084, 20.885], [5.663, 0.066, 20.995], [3.718, 5.918, 21.042], [5.75, 4.078, 21.049], [3.811, 2.094, 21.218]]}}], "notes_on_the_results": {"notes": ["in all of its cells the two crystals have mixed, so the interface isn't abrupt: the barrier there is that of the mixed layer found, and not of the contact's own crystal and face, and the interface energy includes the heat of that reaction, as far as this thin cell and short search let it go", "the search could add or remove atoms at the chemical potentials given, as if from a reservoir, and the interface energy includes what that gained; had the two crystals been their only source, with pure elements left over or the alloy's proportions shifted, the same cells would give −1.20 J/m², or less if those elements reacted in turn", "along (001) this ordered alloy is a stack of pure planes, and the search tried only three of each face's four endings, so which parent compound's layer meets the contact, and a surplus of up to a plane, may come from that limit or from only a slight preference"]}, "run_times": ["structure search with the learned potential PET-MAD, 6 runs (123 to 173 atoms): 736 to 1,335 s each on 16 vCPUs (AMD EPYC).", "r²SCAN relaxation in our DFT code, 4 runs (123 to 173 atoms): 165 to 657 s each on 16 vCPUs (AMD EPYC).", "r²SCAN single point in our DFT code (162 atoms): 1,253 s on 16 vCPUs (AMD EPYC).", "r²SCAN single point in our DFT code (173 atoms): 396 s on 60 vCPUs (Intel Xeon).", "r²SCAN single point in our DFT code, 2 runs (123 to 133 atoms): 275 to 338 s each on 16 vCPUs (AMD EPYC)."]}